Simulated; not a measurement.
{"step": "MoCl* → Mo* + Cl*", "covered_by": "Si*, 16 in the cell, or 14.3 a nm²", "face": "Mo(110)", "about": "Part of a network of reactions for the thermal atomic layer deposition of Mo on itself. The slab was cut from the crystal at rev-vdW-DF2's lattice (a = 3.149 Å), and is 6.7 Å thick, with its lowest 50% of atoms held. In rev-vdW-DF2's tests of this slab with Cl, CO and an adatom, a finer k-mesh than the energies' moved an energy of adsorption by up to 0.03 eV (1.5%), a wider cell (where the site was the same) by 0.02 eV (0.8%), and more held layers by 0.02 eV (0.9%), where the percentages are of those energies' mean size. ", "method": "Plane-wave PAW DFT in our DFT code. rev-vdW-DF2 made the structures and vibrations, from starts that learned potentials proposed, and r²SCAN+rVV10, optB88-vdW and RPBE are single points on those structures. optB88-vdW is close kin to rev-vdW-DF2, so their agreement shows little. RPBE has no dispersion, so it binds large fragments too weakly, to the slab and to each other. A star marks what is adsorbed. Energies are electronic, with no zero-point energy unless they say so. PET-MAD ran with D3 dispersion. The slab is Mo64, with its lowest 32 atoms held, in a cell of 1.12 nm² by 25 Å, with a dipole correction. Its k-mesh is 2×2 shifted for structures and 3×3 for energies, which are extrapolated from a Gaussian smearing of 0.2 eV. Each energy had a search for lower electronic states. rev-vdW-DF2's also tested for a magnet, and the other methods have spin only where it found one. In a bond or a structure the slab's atoms are marked (s) and the layer's (l), and z is from the slab's highest atom under the layer alone. Atoms count as bonded within 1.22 times the sum of their covalent radii plus 0.1 Å, and hollows of different stacking aren't told apart. Wavenumbers are with the slab held still, so by the reduced mass the stretch of a bond to one of its atoms is too low, by up to about half where that atom is much the lighter. The layer is held still too, so the stretch of a heavy atom's bond to one of its light atoms can be several times too low. The layer serves as the surface. Its atoms stay near their places in the lowest arrangement found in which all touch the slab, and none of the slab's moves by over about 1.8 Å. Each energy is taken against that layer alone. Whatever the equation names is added to the whole layer. Whether such a layer would form, or last at a process's temperature, isn't tested here. Each reactant and product is at its lowest found, in a cell of its own with the whole layer.", "the_layer_alone_in_rev-vdW-DF2": {"copies_by_their_bonds": {"Si to 3 Mo": 9, "Si to 4 Mo": 5, "Si to 2 Mo": 2}, "contacts_of_bonding_length_between_copies": {"Si–Si": 26}}, "search": "The learned potential PET-MAD began 18 scans and 40 guesses with the bonds half made, and refined the lowest. DFT tried 3 of its lowest paths, and a lower one may exist. Moves between sites are taken to be faster than the step.", "known_errors": ["Against 15 barriers of small molecules on Ru, Rh, Ir and NiAl, derived from measurements (three are those of functionals that match molecular beams, one of them RPBE), the mean absolute error was 0.41 eV (46% of the mean size) in rev-vdW-DF2, 0.50 (55%) in r²SCAN+rVV10, 0.35 (39%) in optB88-vdW and 0.16 (18%) in RPBE. On average rev-vdW-DF2 put the 7 from the gas 0.56 eV (77%) too low, the 5 splittings on the surface 0.29 eV (31%) too low and the 3 recombinations 0.28 eV (22%) too high. In rev-vdW-DF2, 29 differences between them of over 0.2 eV (0.87 on average) were 58% off, and 86% had the right sign. So rev-vdW-DF2 missed our pass mark (0.2 eV and 25%, with differences under 50% off and 85% right in sign). RPBE met it. Trends between faces are barely tested. No measured case had a halogen, a precursor or a large ligand, or was on Mo or a silicide.", "In all 26 whole reactions that were checked against tabulated enthalpies (of metal halides, carbonyls and RuO₄), all four methods put the way from the gaseous precursor to the film too far uphill, by a mean 1.6 to 1.9 eV a molecule (47% to 57% of the mean size). Their spread doesn't show this error, and how it's shared among the steps is unknown.", "That check is of clean faces. Among spectators only two values were checked, water's binding among O on Ru and CO's barrier to burning among O on Rh (with 0.44 of a layer, against the measured 0.5), and the mean absolute error was 0.18 eV (20% of the mean size) in rev-vdW-DF2, 0.33 (37%) in r²SCAN+rVV10, 0.18 (21%) in optB88-vdW and 0.27 (30%) in RPBE. These are too few for a pass.", "A lower arrangement may exist. A fragment that is no step's reactant has seldom had such a start.", "Of 161 random states and tops on covered faces, a search twice as long from another seed found one lower by over 0.1 eV for 29 (18%), by 1.12 eV at most, and only a higher one for 25. It found one for 1 of the 2 that had none.", "In 14 random cases with no spin in the narrower cells, VASP's r²SCAN+rVV10 gave the saddles' heights over their two ends within 0.008 eV of this program's on average (1.0% of their mean size), and 0.04 eV at worst."], "outcome": "The top is a saddle that was converged on DFT's forces, with a negative curvature along its mode. DFT relaxations from its two sides gave the structures before and after it. Those could stop at 0.05 eV/Å, so either may be a shelf and no true minimum.", "top_above_the_reactants_eV": {"covered": {"rev-vdW-DF2": 0.6, "r²SCAN+rVV10": 0.53, "optB88-vdW": 0.66, "RPBE": 0.68, "range": "0.15 eV, 24% of their mean size (0.13 eV without RPBE)"}, "clean": {"rev-vdW-DF2": 0.09, "r²SCAN+rVV10": 0.08, "optB88-vdW": 0.09, "RPBE": 0.14}}, "top_above_the_products_eV": {"covered": {"rev-vdW-DF2": 0.44, "r²SCAN+rVV10": 0.44, "optB88-vdW": 0.54, "RPBE": 0.46, "range": "0.10 eV, 21% of their mean size (0.10 eV without RPBE)"}, "clean": {"rev-vdW-DF2": 0.39, "r²SCAN+rVV10": 0.4, "optB88-vdW": 0.37, "RPBE": 0.33}}, "reaction_energy_eV": {"covered": {"rev-vdW-DF2": 0.16, "r²SCAN+rVV10": 0.09, "optB88-vdW": 0.12, "RPBE": 0.22, "range": "0.13 eV, 88% of their mean size (0.07 eV without RPBE)", "signs": "agree"}, "clean": {"rev-vdW-DF2": -0.3, "r²SCAN+rVV10": -0.32, "optB88-vdW": -0.28, "RPBE": -0.19}}, "rise_of_the_top_from_the_clean_face_eV": {"rev-vdW-DF2": 0.1, "r²SCAN+rVV10": 0.01, "optB88-vdW": 0.3, "RPBE": 0.15, "range": "0.29 eV, 207% of their mean size (0.29 eV without RPBE)", "signs": "too near zero to tell"}, "rates": {"about": "By transition-state theory, at kT/h over the highest in free energy of the top and the two sides, with no tunnelling, diffusion or count of equivalent paths. Where two fragments meet, a constant is per site, and is to be multiplied by both coverages. The adsorbate's atoms vibrate harmonically on a rigid slab, with imaginary modes and those under 50 cm⁻¹ raised to that, which understates the entropy of what is loosely bound. They leave out the layer's own vibrations and the entropy of its arrangements.", "°C": [200, 300, 400], "forward": {"rev-vdW-DF2_zero_point_change_to_the_top_eV": -0.01, "rev-vdW-DF2_prefactor_over_the_top_at_300_°C_per_s": "1.4e+12", "log10_rate_constant_per_s": {"rev-vdW-DF2": [5.8, 6.9, 7.7], "r²SCAN+rVV10": [6.6, 7.5, 8.2], "optB88-vdW": [5.1, 6.4, 7.2], "RPBE": [5.0, 6.2, 7.1], "range": [1.6, 1.3, 1.1], "range_without_RPBE": [1.5, 1.1, 1.0]}}, "backward": {"rev-vdW-DF2_zero_point_change_to_the_top_eV": -0.01, "rev-vdW-DF2_prefactor_over_the_top_at_300_°C_per_s": "4.3e+12", "log10_rate_constant_per_s": {"rev-vdW-DF2": [8.1, 8.9, 9.5], "r²SCAN+rVV10": [8.1, 8.9, 9.5], "optB88-vdW": [7.0, 8.0, 8.7], "RPBE": [7.9, 8.7, 9.3], "range": [1.1, 0.9, 0.8], "range_without_RPBE": [1.1, 0.9, 0.8]}}}, "in_rev-vdW-DF2": {"apart": {"MoCl*": "Mo to 4 Mo and 5 Si", "Mo*": "Mo to 3 Mo and 5 Si", "Cl*": "Cl to 1 Si"}, "along_the_path": {"before": {"eV_against_the_top_on_the_structures_mesh": -0.01, "parting_Mo1–Cl2_Å": 2.69, "bonded": "Mo to 4 Mo and 5 Si; Cl to 1 Si"}, "top": {"eV_against_the_top_on_the_structures_mesh": 0.0, "parting_Mo1–Cl2_Å": 2.98, "bonded": "Mo to 4 Mo and 5 Si; Cl to 1 Si"}, "after": {"eV_against_the_top_on_the_structures_mesh": -0.07, "parting_Mo1–Cl2_Å": 3.61, "bonded": "Mo to 4 Mo and 5 Si; Cl to 1 Si"}}, "at_the_top": {"bonds_to_the_slab_Å": {"Mo1–Si(l)": [2.48, 2.53, 2.55, 2.62, 2.64], "Mo1–Mo(s)": [2.56, 2.92, 3.1, 3.24], "Cl2–Si(l)": [2.18]}, "own_bonds_Å": {"Mo1–Cl2": 2.98}, "bader_charge_e": -0.46, "bader_charges_e": {"Mo1": 0.22, "Cl2": -0.68}, "work_function_eV": {"the_layer_alone": 4.97, "with_it": 4.85}, "wavenumbers_cm-1": "23i 108 139 176 202 258", "structure_Å": "Mo1 0.00 0.00 2.09; Cl2 -2.27 0.40 3.98; Mo(s) -0.81 -0.92 -0.16; Mo(s) -1.75 1.71 -0.04; Mo(s) 1.94 -0.92 -0.14; Mo(s) 0.99 1.61 -0.14; Si(l) -2.46 0.21 1.82; Si(l) 1.36 -2.26 1.94; Si(l) -0.19 2.52 2.00; Si(l) -1.21 -2.32 2.03; Si(l) 2.14 1.39 2.25"}}, "doubts": ["Some of these results are doubtful; see the notes after them."], "notes_on_the_results": {"doubts": ["MoCl* moves an atom of the slab or the layer by 1.03 Å, so it doesn't simply lie on the face as that was cut.", "Mo* moves distant atoms of the slab or the layer by up to 0.42 Å, so its energy may include a change of the face itself.", "The top moves distant atoms of the slab or the layer by up to 0.57 Å, so its energy may include a change of the face itself."]}, "run_times": ["a search for a fragment's layers with the learned potential PET-MAD (89 atoms): 1,412 s on 16 vCPUs (AMD EPYC).", "anneals by molecular dynamics, and relaxations with a learned potential, and not DFT (80 atoms): 109 s on one shared H100.", "relaxations with a learned potential, and not DFT (80 atoms): 2 s on one shared H100.", "rev-vdW-DF2 relaxation of a slab in our DFT code, 5 runs (80 atoms): 53 to 78 s each on 16 vCPUs (AMD EPYC).", "rev-vdW-DF2 single point on a slab in our DFT code, with a search for lower electronic states, 4 runs (80 to 82 atoms): 26 to 808 s each on 16 vCPUs (AMD EPYC, Intel Xeon).", "a search for a fragment's poses with the learned potential PET-MAD (82 atoms): 163 s on 16 vCPUs (Intel Xeon).", "a search for a step's saddles with the learned potential PET-MAD (82 atoms): 871 s on 16 vCPUs (Intel Xeon).", "rev-vdW-DF2 search for a saddle and its ends in our DFT code, with the learned potential PET-MAD choosing the steps (82 atoms): 862 s on 16 vCPUs (AMD EPYC).", "r²SCAN+rVV10 single point on a slab in our DFT code, with a search for lower electronic states, 2 runs (80 to 82 atoms): 474 to 542 s each on 16 vCPUs (Intel Xeon).", "optB88-vdW single point on a slab in our DFT code, with a search for lower electronic states, 2 runs (80 to 82 atoms): 47 to 63 s each on 16 vCPUs (AMD EPYC).", "RPBE single point on a slab in our DFT code, with a search for lower electronic states, 2 runs (80 to 82 atoms): 78 to 141 s each on 16 vCPUs (AMD EPYC, Intel Xeon).", "rev-vdW-DF2 force constants of an adsorbate by finite differences in our DFT code (82 atoms): 162 s on 16 vCPUs (AMD EPYC)."]}